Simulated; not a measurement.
{"material": "amorphous In₁₉Si₁₇Se₆₄", "nominal_atomic_percent": {"In": 19.0, "Se": 64.0, "Si": 17.0}, "how_its_cells_were_made": "A learned potential (a NEP) cooled 6 melts of about 100 atoms (starting temperature 1200 K) at 0.7 K/ps, under 0.3 GPa, and another, PET-MAD, annealed them. VASP, in r²SCAN+rVV10 without spin, then relaxed each glass's atoms and volume at 0 K. The melts were cooled under a load, which was chosen to bring six trial glasses near their measured densities. So fast a quench leaves more disorder than a real glass has, and the composition may really crystallise or unmix.", "cell": "Number 4 of 6. One cell's values scatter about the glass's.", "atoms_in_the_cell": {"In": 20, "Se": 65, "Si": 17}, "structure": {"method": "A learned potential's quench, last relaxed in r²SCAN+rVV10 by our DFT code.", "cubic_cell_side_angstrom": 14.491, "positions_angstrom": {"In": [[3.26, 12.96, 2.33], [11.38, 3.7, 1.0], [7.3, 4.76, 2.51], [13.7, 7.33, 7.9], [0.27, 3.22, 10.0], [12.83, 10.27, 5.29], [4.8, 5.05, 14.05], [0.56, 9.61, 2.15], [4.86, 7.81, 2.44], [8.4, 7.35, 5.35], [0.01, 7.05, 4.52], [7.58, 12.86, 11.9], [3.46, 14.17, 10.0], [10.93, 13.84, 5.4], [5.53, 10.81, 6.49], [4.8, 14.0, 13.65], [10.72, 3.33, 11.28], [6.91, 3.99, 6.69], [9.93, 3.71, 4.53], [6.62, 11.29, 0.77]], "Se": [[10.97, 9.67, 9.58], [7.75, 9.16, 7.23], [12.58, 14.15, 1.24], [8.66, 9.77, 0.62], [9.94, 7.86, 12.51], [2.85, 2.27, 9.6], [4.04, 10.95, 4.02], [1.42, 6.21, 7.06], [0.77, 12.11, 1.41], [3.14, 0.95, 0.53], [13.22, 3.83, 8.02], [9.36, 9.27, 3.95], [6.25, 6.32, 4.38], [1.87, 13.64, 12.11], [10.57, 5.4, 9.74], [8.2, 4.51, 12.39], [6.28, 2.98, 0.68], [13.94, 4.53, 4.4], [5.69, 0.29, 11.37], [0.91, 4.66, 12.03], [8.66, 12.63, 9.35], [7.36, 13.7, 14.47], [4.89, 1.01, 6.73], [13.92, 3.12, 0.8], [10.75, 11.44, 6.6], [6.85, 10.31, 11.79], [4.39, 4.73, 6.96], [9.71, 1.76, 0.72], [13.5, 13.1, 4.87], [1.56, 2.37, 6.21], [2.25, 14.06, 4.48], [4.57, 4.5, 11.56], [11.73, 4.96, 13.2], [10.13, 1.07, 7.26], [10.22, 11.68, 12.6], [3.75, 2.94, 3.59], [4.12, 11.65, 0.08], [3.64, 9.24, 7.39], [11.76, 1.93, 3.97], [7.53, 2.7, 4.43], [5.65, 0.02, 3.07], [13.64, 7.44, 10.47], [2.88, 6.53, 3.67], [7.09, 6.82, 10.01], [7.39, 12.34, 5.53], [9.47, 13.55, 3.28], [14.29, 9.99, 7.96], [5.17, 12.21, 8.84], [13.08, 1.92, 11.65], [14.18, 7.11, 1.7], [12.07, 13.38, 9.71], [12.29, 10.49, 2.59], [9.95, 5.39, 2.48], [6.06, 10.06, 3.17], [6.45, 6.71, 0.64], [1.65, 12.5, 8.72], [2.78, 10.02, 10.95], [13.78, 11.07, 11.64], [2.79, 8.6, 0.72], [9.34, 1.12, 11.04], [12.14, 7.68, 5.8], [0.89, 9.52, 4.75], [9.37, 5.27, 6.59], [7.04, 3.0, 9.14], [2.42, 4.74, 0.5]], "Si": [[13.31, 12.53, 2.64], [13.66, 3.67, 13.1], [0.33, 4.29, 6.46], [6.62, 4.63, 10.65], [1.34, 11.79, 10.94], [10.6, 11.75, 10.32], [3.37, 10.84, 8.91], [1.97, 6.65, 1.6], [10.11, 0.01, 9.24], [3.47, 2.72, 7.38], [8.8, 10.57, 5.74], [4.74, 1.83, 1.9], [10.78, 0.6, 2.32], [9.01, 6.29, 11.11], [8.76, 9.8, 12.86], [4.05, 0.88, 4.58], [13.26, 9.59, 9.94]]}}, "density": {"method": "The volume that VASP's r²SCAN+rVV10 gave after the learned potential's quench.", "known_error": "It was about 4% under the measured density in 32 chalcogenide glasses and films.", "g_per_cm3": 4.32}, "thermal_conductivity": {"method": "Calculated by the harmonic theory of Allen and Feldman, in r²SCAN+rVV10 without spin, by our plane-wave PAW DFT code. That relaxed the cell's atoms again at its volume, to 0.003 eV/Å, and found its force constants by perturbation theory, at 300 eV and Γ. They were interpolated to 4×4×4 wavevectors, with the long-ranged forces of the Born charges. A mode's diffusivity sums its couplings to the others by the heat flux, and we gave that sum's delta function a Gaussian's standard deviation of 0.45 meV, which is four spacings of the lower half of the modes. The modes have Bose–Einstein statistics, and the structure is frozen at every temperature. Anharmonicity, the long free paths of sound waves, any electrons' heat and a film's interfaces are left out.", "known_error": "It usually reads low, and it failed its check on changes. For about 35 chalcogenide glasses and films at room temperature, it gave a median of about 0.75 of the measured value, and 0.6 to 1.15 for eight in ten. Most bulk selenides read about 0.7, as did Ge₂Sb₂Te₅, the best-measured film, while one laboratory's films and two Te-rich glasses mostly read high. It followed the changes among bulk Ge–Ga–Se glasses, but among like tellurides it did worse than assuming none. Other temperatures are unchecked, and many such glasses soften or crystallise below 600 K.", "at_300_k_w_per_m_k": 0.165, "along_x_y_and_z_at_300_k_w_per_m_k": [0.171, 0.167, 0.157], "by_temperature_w_per_m_k": {"100 K": 0.143, "150 K": 0.155, "200 K": 0.16, "250 K": 0.163, "300 K": 0.165, "400 K": 0.167, "500 K": 0.168, "600 K": 0.168}}, "dielectric_response": {"method": "Perturbation theory in r²SCAN+rVV10 by our DFT code, on one shifted k-point, with the ions' part from the harmonic modes at Γ. One soft mode can dominate that part in a cell.", "known_error": "These weren't checked against measurements, and defect levels in a quenched cell's gap can inflate them. In 99 chalcogenide cells the electronic constant was a median 6% above that of a method in VASP, and the static one 9%.", "electronic_dielectric_constant": 5.88, "static_dielectric_constant": 11.0, "mean_born_charges_e": {"In": 2.83, "Se": -1.49, "Si": 2.37}}, "run_times": ["r²SCAN+rVV10 relaxation, perturbation theory with a field and Allen–Feldman sums in our DFT code (102 atoms): 1,154 s on 16 vCPUs (AMD EPYC)."]}